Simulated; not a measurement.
{"formula": "V3Ni4Pt", "space_group": "I4/mmm", "property": "magnetocrystalline anisotropy and orbital moments", "method": {"name": "r²SCAN with spin–orbit coupling, in the projected form, by second variation, summed by tetrahedra", "program": "dft", "known_error": "On 20 ferromagnetic metals in our tests, given their measured structures and orders, it had the measured easy direction for 16 and the anisotropy constant within a factor of two for 10, but another order can reverse its sign. r²SCAN has no unique form for spins that can tilt. On 60 random magnets with small cells, in the DFT code but with smearing, older PAW data and coarser k-meshes, the spin–orbit part in its multicollinear form, which we trust less, differed from the projected form's by a median of 21%, and had the other sign for 6. In the projected form, second variation came within 10% of self-consistent runs for 56 of the 58 of those that had both."}, "notes": ["With so heavy an element, second variation can be a third off a self-consistent result.", "The anisotropy is for 0 K, and includes the dipolar energy. We haven't tested the orbital moments against measurements.", "The remaining notes are on the crystal's structure and ground state.", "r²SCAN can give a metal moments that are too large, or that the real one lacks, and can choose the wrong order."], "values": {"anisotropy_constant_MJ_per_m3": 0.52, "anisotropy_energy_meV_per_magnetic_atom": 0.31, "easy_axis": "[110]", "hard_axis": "c", "direction_is_clear_of_the_k_point_error": true, "orbital_moments_μB": {"spins along [110]": {"V1": 0.002, "V2": -0.002}, "spins along [1 −1 0]": {"V1": -0.003, "V2": -0.006}}}, "structure": {"cell": {"a": 3.588, "c": 14.881}, "sites": [["V", "2a", 0, 0, 0], ["V", "4e", 0, 0, 0.2535], ["Ni", "8g", 0, 0.5, 0.1273], ["Pt", "2b", 0, 0, 0.5]], "relaxed_in": "r²SCAN", "starting_structure": "a calculated one from the Alexandria database"}, "ground_state": {"method": "r²SCAN", "program": "dft", "energy_above_hull_meV_per_atom": 101, "magnetic_order": "antiferromagnetic"}, "notes_on_the_results": {"notes": ["In the calculated order, spins are opposed in all of the V1–V1 pairs at 3.59 Å and in none at 5.07 Å. An element's sites are numbered as they come in the structure. The real crystal's pattern can be another.", "Spin–orbit coupling is added to the collinear state by second variation. In r²SCAN the spin moments within atomic spheres are V1 ±0.94, V2 ±0.12 μB.", "The easiest direction is [110]. Spins along [1 −1 0] cost 0.313 meV per magnetic atom more, and along c, the hardest, 0.443. The barrier between the first two is K = 0.52 MJ/m³, to within about 0.05 from the k-points and how they are summed. The order has less symmetry than the crystal, and this is for the domain whose spins are reversed by the shortest step along [1 −1 1] and kept by that along [111].", "In meV per magnetic atom, the energy along [1 −1 0] less that along [110] is made of +0.263 from spin–orbit coupling in second variation with smearing, +0.050 from removing the smearing and +0.000 from the dipolar fields between the atoms (without a sample's shape). Half the change in each element's spin–orbit energy is V −0.019, Ni +0.013, Pt +0.264. That splits what two elements cause together equally between them, and would add up to the first part if second order were exact.", "Orbital moments are means over a site's atoms, projected on orthogonalised (Löwdin) atomic orbitals, in second variation, and positive where parallel to the atom's spin.", "The dipolar part is summed over the spin density of the run without spin–orbit coupling. It leaves out each atom's field on itself, taking an atom to be all the points that lie nearest to it.", "In its projected form, r²SCAN sees the spin density only along the direction that is being tested, so a tilt of the spins away from that direction has no exchange field.", "The finest k-mesh has 1,536 points. The directions' energies are summed on it by tetrahedra, which have no smearing but converge more slowly with the k-mesh. The density, the spin and orbital moments and the elements' shares have a Gaussian smearing of 0.1 eV. The PAW data and the cutoff, of 627 eV, are the defaults of the DFT code."]}, "run_times": {"this_property": ["r²SCAN single point (16 atoms, 192 k-points, spin-polarised): 45 s on 8 vCPUs (Intel Xeon).", "NumPy and SciPy, dipolar sum over the spin density: 8 s on 8 vCPUs (Intel Xeon).", "r²SCAN single point with force-theorem magnetic anisotropy, continued from the converged state (16 atoms, 192 k-points, 1,536-point k-mesh for the non-self-consistent bands, spin-polarised): 6.3 min on 8 vCPUs (Intel Xeon).", "Together these used 57 vCPU-minutes."]}}